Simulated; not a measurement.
{"formula": "Mg2ZnAs2", "space_group": "P3m1", "property": "surface energy and band edges", "of": {"face": "(0 0 0 1)", "terminations": ["half a plane of Mg, with As at 1.65 Å beneath it as cut", "half a plane of Mg, with As at 1.51 Å beneath it as cut"]}, "method": {"name": "r²SCAN on a slab, with HSE06 for the band edges that are marked so", "program": "dft", "known_error": "We haven't tested such a face's values against measurement."}, "notes": ["The cut leaves half of one plane on each side, and a face that ends in a whole plane can have very different values.", "The cut breaks 20.2 Mg–As (2.83 to 2.91 Å) bonds per nm², for the two new faces together.", "The slab's two sides differ, so its energy and stress are their means, and any pair of numbers is in the order of the terminations.", "The slab is bare and stoichiometric. A learned potential (PET-OMat) chose its cut and starting positions, from which r²SCAN relaxed it, with its middle held. A reconstruction may have been missed."], "caution": "Some of these results are doubtful; see the notes after them.", "structure": {"cell": {"a": 4.142, "c": 6.735}, "sites": [["Mg", "1a", 0, 0, 0], ["Mg", "1b", "1/3", "2/3", 0.3626], ["Zn", "1c", "2/3", "1/3", 0.7362], ["As", "1a", 0, 0, 0.6083], ["As", "1c", "2/3", "1/3", 0.1384]], "relaxed_in": "r²SCAN", "starting_structure": "a calculated one from the Materials Project", "slab": {"atoms": 30, "thickness_A": 20.2, "surface_cell": {"a": 4.14, "b": 7.17, "gamma": 90.0}}}, "values": {"mean_surface_energy_J_per_m2": 0.69, "ionisation_energy_eV": null, "electron_affinity_eV": null, "mean_tensile_surface_stress_averaged_over_directions_N_per_m": -1.7, "outer_atoms_move_out_from_slab_middle_A": [{"Mg": -0.88}, {"Mg": -0.69}]}, "ground_state": {"method": "r²SCAN", "program": "dft", "energy_above_hull_meV_per_atom": 9, "magnetic_order": "none"}, "notes_on_the_results": {"notes": ["Once relaxed, the slab seems to have an electric field inside, which tilts its levels from one face to the other. So its levels are unreliable, and aren't given as values.", "Another cut of this face, which the learned potential puts about as low or lower, wasn't calculated to the end or failed a check.", "The remaining notes are on the crystal's structure and ground state.", "At its size, the gap in r²SCAN is typically 20 to 40% too narrow, by our tests, and can be under half the real one."]}, "run_times": {"this_property": ["The learned potential PET-OMat, first guess at the structure, which DFT may not use (5 atoms): 9 s on 4 vCPUs (AMD EPYC).", "The learned potential PET-OMat, screening and relaxations of candidate slabs, 4 runs (at most 128 atoms): from 28 s (1 face) to 2.6 min (12 faces) on 16 vCPUs (AMD EPYC), summing to 5.5 min.", "r²SCAN single point, 13 runs: from 18 s (40 atoms, 9 k-points, cell with vacuum) to 2.1 min (60 atoms, 63 k-points, cell with vacuum) on 16 vCPUs (AMD EPYC), summing to 11 min.", "r²SCAN single point, 13 runs: from 5 s (5 atoms, 100 k-points) to 72 s (5 atoms, 2,058 k-points) on 4 vCPUs (AMD EPYC), summing to 5.7 min.", "r²SCAN single point (5 atoms, 120 k-points): 8 s on 4 vCPUs (Intel Xeon Platinum 8488C).", "r²SCAN relaxation in a fixed cell, 6 runs (cell with vacuum): from 18 s (20 atoms, 12 k-points, 5 steps) to 63 s (60 atoms, 6 k-points, 6 steps) on 16 vCPUs (AMD EPYC), summing to 3.7 min.", "r²SCAN single point with band energies, 3 runs (cell with vacuum): from 61 s (30 atoms, 28 k-points, bands at 26 k-points) to 90 s (60 atoms, 9 k-points, bands at 16 k-points) on 16 vCPUs (AMD EPYC), summing to 3.7 min.", "r²SCAN single point with band energies, 2 runs (5 atoms, bands at 1 k-point): 5 s (75 k-points) and 6 s (196 k-points) on 4 vCPUs (AMD EPYC).", "HSE06 single point with band energies (5 atoms, 196 k-points, bands at 2 k-points): 28 s on 16 vCPUs (AMD EPYC).", "HSE06 single point, 3 runs (cell with vacuum): from 42 s (20 atoms, 12 k-points) to 81 s (25 atoms, 16 k-points) on 16 vCPUs (AMD EPYC), summing to 3.3 min.", "Together these used 7.8 vCPU-hours.", "These runs were for 5 cuts of its faces together."]}}